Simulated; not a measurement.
{"material": "amorphous Si₀.₉Al₀.₁O₁.₆₇N₀.₁₉ on 4H-SiC", "family": "amorphous insulators on GaN and silicon carbide", "design": {"channel": "4H-SiC", "host": "Si", "guest": "Al", "share": 0.1, "nitrogen": 0.1}, "what": "one periodic stack of amorphous Si₀.₉Al₀.₁O₁.₆₇N₀.₁₉ and 4H-SiC(0001), with two interfaces", "formula": "Al4C120H24N8O76Si155", "method": "Quenched from the melt with the learned potential PET-MAD, and partly relaxed in r²SCAN with the channel's inner planes held. The barriers use this stack's line-up, HSE06 edges for the channel, and dielectric-dependent PBE0 edges for the vibrating glass. The channel is two mirrored halves, whose backs are capped with hydrogen and face each other across a gap.", "check_against_measurements": {"summary": "Barriers for holes were compared with 18 photoemission values from three groups, mostly of simple oxides on GaN. A change of insulator within one group's values was 0.63 eV off, against 1.03 eV for predicting no change, but among the metal oxides alone it was hardly better than predicting no change. Barriers for electrons failed the same check (1.6 eV off, no better than no change), and oxynitrides, the interface's own dipole and the other properties are unchecked.", "properties": {"barrier for holes": {"bar": "missed, with an error in a change of 0.63 eV, where 0.5 was allowed and predicting no change gives 1.03", "least_change_taken_as_resolved": "0.65 eV"}}, "failed": {"barrier for electrons": "an error in a change of 1.63 eV, against a bar of 0.50 and 1.60 for predicting no change"}}, "known_limit": "Against 12 measured cases on GaN and SiC, ten of this method's conduction edges were within about 0.8 eV, as often high as low. MgO's was about 3 eV too low, and that of an oxide of Al and Ti 1.5 eV too high. So a change in the barrier for electrons between insulators was no better than predicting none.", "caveats": ["By our own rule, a cell is partly crystallised if its cations' strongest Bragg peak is over half a perfect crystal's. Glassy ones have 0.15 to 0.4 of it, and some lie between.", "The hybrid's gaps of these glasses can miss those of real films by about 2 eV either way. Silica's is 9.9 eV against a measured 8.9 (Afanas'ev and Stesmans, 2000), and MgO's barriers on GaN are 2.3 eV for holes and 0.1 for electrons, against a measured 1.2 and 2.8 (Supardan and colleagues, 2019)."], "against_photoemission": "This very pair wasn't compared. In the check's SiO₂ on 4H-SiC, the insulator's conduction edge over the channel's valence edge is 0.13 eV above one group's measured value, and the barrier for holes is 0.88 eV above one group's measured value. Nitrogen moves the valence edge, and this design may miss by another amount.", "quench_ps": 13.8, "partly_crystallised": false, "strongest_bragg_peak_of_the_cations": 0.208, "barriers_ev": {"electrons": 3.599, "holes": 1.358}, "r2scan_gap_at_one_k_point_ev": 0.116, "largest_force_left_ev_angstrom": 0.106, "structure_from_learned_potential": {"lattice_angstrom": [[9.228, 5.328, 0.0], [-9.228, 5.328, 0.0], [0.0, 0.0, 45.765]], "sites_fractional": [["Si", 0.0017, 0.5043, 0.6025], ["Si", 0.1677, 0.8473, 0.6021], ["Si", 0.9885, 0.9869, 0.5981], ["Si", 0.1694, 0.3388, 0.5973], ["Si", 0.3349, 0.6757, 0.5999], ["Si", 0.3312, 0.1689, 0.5991], ["Si", 0.4987, 0.501, 0.5971], ["Si", 0.6655, 0.8291, 0.5976], ["Si", 0.516, 0.0045, 0.6002], ["Si", 0.6608, 0.3292, 0.5995], ["Si", 0.8319, 0.6613, 0.5958], ["Si", 0.8443, 0.1712, 0.5985], ["C", 0.165, 0.6734, 0.5881], ["C", 0.3421, 0.0055, 0.5877], ["C", 0.1602, 0.1618, 0.5861], ["C", 0.3345, 0.5066, 0.5845], ["C", 0.5026, 0.8348, 0.585], ["C", 0.497, 0.3326, 0.5847], ["C", 0.6657, 0.6643, 0.5836], ["C", 0.8309, 0.9986, 0.5847], ["C", 0.6747, 0.171, 0.5854], ["C", 0.8323, 0.4943, 0.5863], ["C", 0.9994, 0.8307, 0.5838], ["C", 0.0048, 0.3416, 0.5854], ["Si", 0.1656, 0.6678, 0.5451], ["Si", 0.3353, 0.0009, 0.5448], ["Si", 0.1651, 0.1652, 0.5439], ["Si", 0.3336, 0.5019, 0.5435], ["Si", 0.5002, 0.8335, 0.5438], ["Si", 0.4993, 0.3327, 0.5435], ["Si", 0.666, 0.6662, 0.5429], ["Si", 0.8329, 0.9998, 0.5434], ["Si", 0.668, 0.1674, 0.544], ["Si", 0.8336, 0.4983, 0.5441], ["Si", 0.0006, 0.8331, 0.5433], ["Si", 0.0008, 0.3358, 0.5439], ["C", 0.1667, 0.5, 0.5301], ["C", 0.3333, 0.8333, 0.5301], ["C", 0.1667, 1.0, 0.5301], ["C", 0.3333, 0.3333, 0.5301], ["C", 0.5, 0.6667, 0.5301], ["C", 0.5, 0.1667, 0.5301], ["C", 0.6667, 0.5, 0.5301], ["C", 0.8333, 0.8333, 0.5301], ["C", 0.6667, 1.0, 0.5301], ["C", 0.8333, 0.3333, 0.5301], ["C", 0.0, 0.6667, 0.5301], ["C", 0.0, 0.1667, 0.5301], ["Si", 0.1667, 0.5, 0.4888], ["Si", 0.3333, 0.8333, 0.4888], ["Si", 0.1667, 1.0, 0.4888], ["Si", 0.3333, 0.3333, 0.4888], ["Si", 0.5, 0.6667, 0.4888], ["Si", 0.5, 0.1667, 0.4888], ["Si", 0.6667, 0.5, 0.4888], ["Si", 0.8333, 0.8333, 0.4888], ["Si", 0.6667, 1.0, 0.4888], ["Si", 0.8333, 0.3333, 0.4888], ["Si", 0.0, 0.6667, 0.4888], ["Si", 0.0, 0.1667, 0.4888], ["C", 0.1667, 0.6667, 0.475], ["C", 0.3333, 0.0, 0.475], ["C", 0.1667, 0.1667, 0.475], ["C", 0.3333, 0.5, 0.475], ["C", 0.5, 0.8333, 0.475], ["C", 0.5, 0.3333, 0.475], ["C", 0.6667, 0.6667, 0.475], ["C", 0.8333, 0.0, 0.475], ["C", 0.6667, 0.1667, 0.475], ["C", 0.8333, 0.5, 0.475], ["C", 0.0, 0.8333, 0.475], ["C", 0.0, 0.3333, 0.475], ["Si", 0.1667, 0.6667, 0.4337], ["Si", 0.3333, 0.0, 0.4337], ["Si", 0.1667, 0.1667, 0.4337], ["Si", 0.3333, 0.5, 0.4337], ["Si", 0.5, 0.8333, 0.4337], ["Si", 0.5, 0.3333, 0.4337], ["Si", 0.6667, 0.6667, 0.4337], ["Si", 0.8333, 0.0, 0.4337], ["Si", 0.6667, 0.1667, 0.4337], ["Si", 0.8333, 0.5, 0.4337], ["Si", 0.0, 0.8333, 0.4337], ["Si", 0.0, 0.3333, 0.4337], ["C", 1.0, 0.5, 0.4201], ["C", 0.1667, 0.8333, 0.4201], ["C", 0.0, 0.0, 0.4201], ["C", 0.1667, 0.3333, 0.4201], ["C", 0.3333, 0.6667, 0.4201], ["C", 0.3333, 0.1667, 0.4201], ["C", 0.5, 0.5, 0.4201], ["C", 0.6667, 0.8333, 0.4201], ["C", 0.5, 1.0, 0.4201], ["C", 0.6667, 0.3333, 0.4201], ["C", 0.8333, 0.6667, 0.4201], ["C", 0.8333, 0.1667, 0.4201], ["Si", 1.0, 0.5, 0.3787], ["Si", 0.1667, 0.8333, 0.3787], ["Si", 0.0, 0.0, 0.3787], ["Si", 0.1667, 0.3333, 0.3787], ["Si", 0.3333, 0.6667, 0.3787], ["Si", 0.3333, 0.1667, 0.3787], ["Si", 0.5, 0.5, 0.3787], ["Si", 0.6667, 0.8333, 0.3787], ["Si", 0.5, 1.0, 0.3787], ["Si", 0.6667, 0.3333, 0.3787], ["Si", 0.8333, 0.6667, 0.3787], ["Si", 0.8333, 0.1667, 0.3787], ["C", 0.1667, 0.6667, 0.3649], ["C", 0.3333, 0.0, 0.3649], ["C", 0.1667, 0.1667, 0.3649], ["C", 0.3333, 0.5, 0.3649], ["C", 0.5, 0.8333, 0.3649], ["C", 0.5, 0.3333, 0.3649], ["C", 0.6667, 0.6667, 0.3649], ["C", 0.8333, 0.0, 0.3649], ["C", 0.6667, 0.1667, 0.3649], ["C", 0.8333, 0.5, 0.3649], ["C", 0.0, 0.8333, 0.3649], ["C", 0.0, 0.3333, 0.3649], ["H", 0.1667, 0.6667, 0.3416], ["H", 0.3333, 0.0, 0.3416], ["H", 0.1667, 0.1667, 0.3416], ["H", 0.3333, 0.5, 0.3416], ["H", 0.5, 0.8333, 0.3416], ["H", 0.5, 0.3333, 0.3416], ["H", 0.6667, 0.6667, 0.3416], ["H", 0.8333, 0.0, 0.3416], ["H", 0.6667, 0.1667, 0.3416], ["H", 0.8333, 0.5, 0.3416], ["H", 0.0, 0.8333, 0.3416], ["H", 0.0, 0.3333, 0.3416], ["Si", 0.0018, 0.504, 0.9996], ["Si", 0.17, 0.8424, 0.9989], ["Si", 0.9984, 0.9974, 0.9976], ["Si", 0.165, 0.3435, 0.9972], ["Si", 0.3361, 0.672, 0.0009], ["Si", 0.352, 0.171, 0.9979], ["Si", 0.495, 0.4945, 0.0019], ["Si", 0.6658, 0.83, 0.0022], ["Si", 0.5015, 0.0028, 0.0084], ["Si", 0.6722, 0.345, 0.0011], ["Si", 0.8344, 0.6709, 0.9998], ["Si", 0.834, 0.1661, 0.9996], ["C", 0.1692, 0.6728, 0.0126], ["C", 0.335, 0.0024, 0.0149], ["C", 0.1731, 0.171, 0.008], ["C", 0.3317, 0.503, 0.0139], ["C", 0.5021, 0.8364, 0.0153], ["C", 0.5035, 0.3347, 0.0154], ["C", 0.6649, 0.6632, 0.0144], ["C", 0.8343, 0.0003, 0.0133], ["C", 0.669, 0.1716, 0.013], ["C", 0.8384, 0.5067, 0.0138], ["C", 0.0021, 0.8364, 0.0135], ["C", 0.9981, 0.3339, 0.0135], ["Si", 0.1664, 0.6676, 0.0546], ["Si", 0.3325, 0.0004, 0.0561], ["Si", 0.1681, 0.1678, 0.0532], ["Si", 0.3321, 0.4999, 0.0551], ["Si", 0.5, 0.8331, 0.0566], ["Si", 0.5002, 0.3334, 0.0558], ["Si", 0.6668, 0.6657, 0.0554], ["Si", 0.8345, 0.0003, 0.0549], ["Si", 0.6678, 0.1683, 0.0558], ["Si", 0.8344, 0.5018, 0.0551], ["Si", 0.0002, 0.8337, 0.0547], ["Si", 0.0, 0.3333, 0.0547], ["C", 0.1667, 0.5, 0.0687], ["C", 0.3333, 0.8333, 0.0687], ["C", 0.1667, 1.0, 0.0687], ["C", 0.3333, 0.3333, 0.0687], ["C", 0.5, 0.6667, 0.0687], ["C", 0.5, 0.1667, 0.0687], ["C", 0.6667, 0.5, 0.0687], ["C", 0.8333, 0.8333, 0.0687], ["C", 0.6667, 1.0, 0.0687], ["C", 0.8333, 0.3333, 0.0687], ["C", 0.0, 0.6667, 0.0687], ["C", 0.0, 0.1667, 0.0687], ["Si", 0.1667, 0.5, 0.11], ["Si", 0.3333, 0.8333, 0.11], ["Si", 0.1667, 1.0, 0.11], ["Si", 0.3333, 0.3333, 0.11], ["Si", 0.5, 0.6667, 0.11], ["Si", 0.5, 0.1667, 0.11], ["Si", 0.6667, 0.5, 0.11], ["Si", 0.8333, 0.8333, 0.11], ["Si", 0.6667, 1.0, 0.11], ["Si", 0.8333, 0.3333, 0.11], ["Si", 0.0, 0.6667, 0.11], ["Si", 0.0, 0.1667, 0.11], ["C", 0.1667, 0.6667, 0.1238], ["C", 0.3333, 0.0, 0.1238], ["C", 0.1667, 0.1667, 0.1238], ["C", 0.3333, 0.5, 0.1238], ["C", 0.5, 0.8333, 0.1238], ["C", 0.5, 0.3333, 0.1238], ["C", 0.6667, 0.6667, 0.1238], ["C", 0.8333, 0.0, 0.1238], ["C", 0.6667, 0.1667, 0.1238], ["C", 0.8333, 0.5, 0.1238], ["C", 0.0, 0.8333, 0.1238], ["C", 0.0, 0.3333, 0.1238], ["Si", 0.1667, 0.6667, 0.1651], ["Si", 0.3333, 0.0, 0.1651], ["Si", 0.1667, 0.1667, 0.1651], ["Si", 0.3333, 0.5, 0.1651], ["Si", 0.5, 0.8333, 0.1651], ["Si", 0.5, 0.3333, 0.1651], ["Si", 0.6667, 0.6667, 0.1651], ["Si", 0.8333, 0.0, 0.1651], ["Si", 0.6667, 0.1667, 0.1651], ["Si", 0.8333, 0.5, 0.1651], ["Si", 0.0, 0.8333, 0.1651], ["Si", 0.0, 0.3333, 0.1651], ["C", 1.0, 0.5, 0.1787], ["C", 0.1667, 0.8333, 0.1787], ["C", 0.0, 0.0, 0.1787], ["C", 0.1667, 0.3333, 0.1787], ["C", 0.3333, 0.6667, 0.1787], ["C", 0.3333, 0.1667, 0.1787], ["C", 0.5, 0.5, 0.1787], ["C", 0.6667, 0.8333, 0.1787], ["C", 0.5, 1.0, 0.1787], ["C", 0.6667, 0.3333, 0.1787], ["C", 0.8333, 0.6667, 0.1787], ["C", 0.8333, 0.1667, 0.1787], ["Si", 1.0, 0.5, 0.2201], ["Si", 0.1667, 0.8333, 0.2201], ["Si", 0.0, 0.0, 0.2201], ["Si", 0.1667, 0.3333, 0.2201], ["Si", 0.3333, 0.6667, 0.2201], ["Si", 0.3333, 0.1667, 0.2201], ["Si", 0.5, 0.5, 0.2201], ["Si", 0.6667, 0.8333, 0.2201], ["Si", 0.5, 1.0, 0.2201], ["Si", 0.6667, 0.3333, 0.2201], ["Si", 0.8333, 0.6667, 0.2201], ["Si", 0.8333, 0.1667, 0.2201], ["C", 0.1667, 0.6667, 0.2338], ["C", 0.3333, 0.0, 0.2338], ["C", 0.1667, 0.1667, 0.2338], ["C", 0.3333, 0.5, 0.2338], ["C", 0.5, 0.8333, 0.2338], ["C", 0.5, 0.3333, 0.2338], ["C", 0.6667, 0.6667, 0.2338], ["C", 0.8333, 0.0, 0.2338], ["C", 0.6667, 0.1667, 0.2338], ["C", 0.8333, 0.5, 0.2338], ["C", 0.0, 0.8333, 0.2338], ["C", 0.0, 0.3333, 0.2338], ["H", 0.1667, 0.6667, 0.2572], ["H", 0.3333, 0.0, 0.2572], ["H", 0.1667, 0.1667, 0.2572], ["H", 0.3333, 0.5, 0.2572], ["H", 0.5, 0.8333, 0.2572], ["H", 0.5, 0.3333, 0.2572], ["H", 0.6667, 0.6667, 0.2572], ["H", 0.8333, 0.0, 0.2572], ["H", 0.6667, 0.1667, 0.2572], ["H", 0.8333, 0.5, 0.2572], ["H", 0.0, 0.8333, 0.2572], ["H", 0.0, 0.3333, 0.2572], ["Si", 0.3347, 0.3534, 0.6477], ["N", 0.0151, 0.6917, 0.8116], ["O", 0.3013, 0.8677, 0.9161], ["O", 0.4288, 0.7494, 0.7355], ["Si", 0.8059, 0.7862, 0.6467], ["O", 0.1409, 0.7561, 0.8682], ["O", 0.0876, 0.3939, 0.7835], ["O", 0.8238, 0.1573, 0.9642], ["O", 0.4969, 0.5495, 0.8647], ["O", 0.5368, 0.6257, 0.7675], ["O", 0.4252, 0.4439, 0.8139], ["Si", 0.3581, 0.7416, 0.6697], ["N", 0.5295, 0.7368, 0.82], ["N", 0.4993, 0.3336, 0.9168], ["Si", 0.6964, 0.8923, 0.9039], ["O", 0.6349, 0.1705, 0.9292], ["Al", 0.25, 0.7223, 0.8924], ["O", 0.1944, 0.353, 0.6327], ["Si", 0.936, 0.1657, 0.666], ["O", 0.5496, 0.8632, 0.9217], ["O", 0.2721, 0.5887, 0.6841], ["O", 0.6184, 0.0316, 0.8312], ["O", 0.0266, 0.489, 0.8602], ["Al", 0.2151, 0.419, 0.6961], ["O", 0.7745, 0.0735, 0.6798], ["Si", 0.4346, 0.4408, 0.9325], ["O", 0.0031, 0.5592, 0.7016], ["O", 0.1646, 0.8971, 0.6355], ["N", 0.7789, 0.9673, 0.7963], ["O", 0.2738, 0.3381, 0.9189], ["Si", 0.5638, 0.7216, 0.7383], ["O", 0.245, 0.0468, 0.6915], ["Si", 0.5042, 0.7047, 0.857], ["O", 0.7815, 0.5697, 0.7243], ["O", 0.1903, 0.8885, 0.9648], ["Si", 0.6842, 0.5844, 0.6992], ["O", 0.183, 0.9518, 0.7823], ["O", 0.0482, 0.1127, 0.6726], ["O", 0.8494, 0.5886, 0.8505], ["Si", 0.3975, 0.8577, 0.7549], ["O", 0.7947, 0.3436, 0.6769], ["O", 0.5641, 0.6182, 0.7124], ["O", 0.893, 0.1266, 0.844], ["Si", 0.5001, 0.7372, 0.9451], ["O", 0.2606, 0.763, 0.7763], ["O", 0.8174, 0.2758, 0.8051], ["Si", 0.7775, 0.1761, 0.8347], ["O", 0.5307, 0.94, 0.7779], ["O", 0.7945, 0.0638, 0.9075], ["O", 0.3467, 0.7056, 0.6346], ["Si", 0.1123, 0.0531, 0.7787], ["O", 0.9697, 0.9685, 0.9625], ["Al", 0.7155, 0.4225, 0.8667], ["O", 0.359, 0.6915, 0.9655], ["O", 0.8887, 0.1808, 0.6328], ["Si", 0.8975, 0.8214, 0.9413], ["O", 0.1829, 0.575, 0.9174], ["Si", 0.8599, 0.7068, 0.8238], ["Si", 0.9644, 0.453, 0.6735], ["Si", 0.1176, 0.776, 0.7812], ["O", 0.4633, 0.4523, 0.9676], ["O", 0.6063, 0.4273, 0.6825], ["O", 0.2039, 0.2115, 0.7635], ["O", 0.5688, 0.0124, 0.6341], ["Si", 0.083, 0.4521, 0.9397], ["O", 0.2374, 0.0728, 0.9144], ["Si", 0.4408, 0.3967, 0.8471], ["O", 0.6783, 0.8108, 0.6333], ["O", 0.711, 0.8798, 0.7394], ["O", 0.8157, 0.4615, 0.8985], ["O", 0.6273, 0.3069, 0.6344], ["Si", 0.5579, 0.2572, 0.9424], ["O", 0.0259, 0.3372, 0.6798], ["Si", 0.9138, 0.318, 0.7752], ["O", 0.6793, 0.3659, 0.9659], ["Si", 0.7939, 0.1786, 0.9301], ["O", 0.3691, 0.7073, 0.8698], ["O", 0.6379, 0.8041, 0.9677], ["O", 0.7079, 0.616, 0.806], ["O", 0.8303, 0.6846, 0.9644], ["O", 0.8207, 0.6574, 0.6313], ["Si", 0.1158, 0.2982, 0.7581], ["O", 0.0695, 0.0974, 0.8094], ["Al", 0.1513, 0.0296, 0.6593], ["O", 0.2932, 0.8419, 0.6803], ["O", 0.4891, 0.6069, 0.9254], ["Si", 0.9135, 0.3952, 0.8865], ["N", 0.9222, 0.1826, 0.7549], ["O", 0.3116, 0.1902, 0.6362], ["O", 0.1525, 0.3791, 0.9627], ["Si", 0.8378, 0.9977, 0.7608], ["N", 0.9463, 0.3282, 0.9175], ["Si", 0.6291, 0.2963, 0.6702], ["O", 0.8805, 0.4212, 0.7538], ["O", 0.7752, 0.2766, 0.8628], ["Si", 0.9087, 0.0041, 0.8241], ["Si", 0.9247, 0.5619, 0.7329], ["O", 0.4812, 0.483, 0.6329], ["O", 0.5282, 0.8473, 0.6787], ["Si", 0.3597, 0.996, 0.6978], ["Si", 0.0297, 0.6371, 0.8469], ["O", 0.78, 0.8182, 0.9193], ["O", 0.6519, 0.833, 0.8718], ["N", 0.8926, 0.8573, 0.839], ["N", 0.534, 0.1188, 0.6833], ["O", 0.3798, 0.9665, 0.7324], ["Si", 0.5499, 0.6054, 0.8016], ["O", 0.9526, 0.9387, 0.6343], ["O", 0.0238, 0.7063, 0.7515], ["O", 0.3213, 0.3548, 0.6816], ["O", 0.0075, 0.509, 0.9642], ["O", 0.1946, 0.4067, 0.7323], ["Si", 0.6055, 0.9125, 0.8064], ["Si", 0.1934, 0.9138, 0.9285], ["O", 0.0209, 0.8176, 0.922], ["O", 0.562, 0.3502, 0.8476], ["O", 0.9669, 0.9577, 0.7591], ["O", 0.3108, 0.263, 0.8664], ["Si", 0.6084, 0.0162, 0.669], ["Si", 0.3199, 0.2329, 0.901], ["O", 0.4154, 0.1637, 0.965], ["O", 0.7872, 0.7352, 0.6801], ["O", 0.0029, 0.5081, 0.6393]]}, "structure_after_r2scan": {"lattice_angstrom": [[9.228, 5.328, 0.0], [-9.228, 5.328, 0.0], [0.0, 0.0, 45.765]], "sites_fractional": [["Si", 0.0007, 0.5014, 0.6021], ["Si", 0.1667, 0.8448, 0.6018], ["Si", 0.9877, 0.9849, 0.598], ["Si", 0.1686, 0.3365, 0.5973], ["Si", 0.3339, 0.6733, 0.5996], ["Si", 0.3304, 0.1665, 0.599], ["Si", 0.4979, 0.4988, 0.597], ["Si", 0.6647, 0.8269, 0.5976], ["Si", 0.5149, 0.002, 0.6001], ["Si", 0.6596, 0.3265, 0.5993], ["Si", 0.8312, 0.6594, 0.5957], ["Si", 0.8433, 0.1683, 0.5985], ["C", 0.1642, 0.6711, 0.5879], ["C", 0.3416, 0.0035, 0.5875], ["C", 0.1596, 0.1597, 0.5859], ["C", 0.3338, 0.5048, 0.5843], ["C", 0.5016, 0.8325, 0.5848], ["C", 0.4963, 0.3307, 0.5845], ["C", 0.6648, 0.6622, 0.5834], ["C", 0.83, 0.9965, 0.5845], ["C", 0.674, 0.1689, 0.5854], ["C", 0.8313, 0.4924, 0.5861], ["C", 0.9986, 0.8287, 0.5837], ["C", 0.0038, 0.3389, 0.5853], ["Si", 0.1654, 0.6675, 0.5452], ["Si", 0.3354, 0.0006, 0.5449], ["Si", 0.1647, 0.1646, 0.544], ["Si", 0.3335, 0.5017, 0.5436], ["Si", 0.5003, 0.8332, 0.5438], ["Si", 0.4992, 0.3324, 0.5436], ["Si", 0.6657, 0.6657, 0.543], ["Si", 0.8326, 0.9993, 0.5435], ["Si", 0.6681, 0.1671, 0.5441], ["Si", 0.8333, 0.4979, 0.5443], ["Si", 0.0003, 0.8327, 0.5433], ["Si", 0.0007, 0.3354, 0.544], ["C", 0.1667, 0.5, 0.5301], ["C", 0.3333, 0.8333, 0.5301], ["C", 0.1667, 1.0, 0.5301], ["C", 0.3333, 0.3333, 0.5301], ["C", 0.5, 0.6667, 0.5301], ["C", 0.5, 0.1667, 0.5301], ["C", 0.6667, 0.5, 0.5301], ["C", 0.8333, 0.8333, 0.5301], ["C", 0.6667, 1.0, 0.5301], ["C", 0.8333, 0.3333, 0.5301], ["C", 0.0, 0.6667, 0.5301], ["C", 0.0, 0.1667, 0.5301], ["Si", 0.1667, 0.5, 0.4888], ["Si", 0.3333, 0.8333, 0.4888], ["Si", 0.1667, 1.0, 0.4888], ["Si", 0.3333, 0.3333, 0.4888], ["Si", 0.5, 0.6667, 0.4888], ["Si", 0.5, 0.1667, 0.4888], ["Si", 0.6667, 0.5, 0.4888], ["Si", 0.8333, 0.8333, 0.4888], ["Si", 0.6667, 1.0, 0.4888], ["Si", 0.8333, 0.3333, 0.4888], ["Si", 0.0, 0.6667, 0.4888], ["Si", 0.0, 0.1667, 0.4888], ["C", 0.1667, 0.6667, 0.475], ["C", 0.3333, 0.0, 0.475], ["C", 0.1667, 0.1667, 0.475], ["C", 0.3333, 0.5, 0.475], ["C", 0.5, 0.8333, 0.475], ["C", 0.5, 0.3333, 0.475], ["C", 0.6667, 0.6667, 0.475], ["C", 0.8333, 0.0, 0.475], ["C", 0.6667, 0.1667, 0.475], ["C", 0.8333, 0.5, 0.475], ["C", 0.0, 0.8333, 0.475], ["C", 0.0, 0.3333, 0.475], ["Si", 0.1667, 0.6667, 0.4337], ["Si", 0.3333, 0.0, 0.4337], ["Si", 0.1667, 0.1667, 0.4337], ["Si", 0.3333, 0.5, 0.4337], ["Si", 0.5, 0.8333, 0.4337], ["Si", 0.5, 0.3333, 0.4337], ["Si", 0.6667, 0.6667, 0.4337], ["Si", 0.8333, 0.0, 0.4337], ["Si", 0.6667, 0.1667, 0.4337], ["Si", 0.8333, 0.5, 0.4337], ["Si", 0.0, 0.8333, 0.4337], ["Si", 0.0, 0.3333, 0.4337], ["C", 1.0, 0.5, 0.4201], ["C", 0.1667, 0.8333, 0.4201], ["C", 0.0, 0.0, 0.4201], ["C", 0.1667, 0.3333, 0.4201], ["C", 0.3333, 0.6667, 0.4201], ["C", 0.3333, 0.1667, 0.4201], ["C", 0.5, 0.5, 0.4201], ["C", 0.6667, 0.8333, 0.4201], ["C", 0.5, 1.0, 0.4201], ["C", 0.6667, 0.3333, 0.4201], ["C", 0.8333, 0.6667, 0.4201], ["C", 0.8333, 0.1667, 0.4201], ["Si", 1.0, 0.5, 0.3787], ["Si", 0.1667, 0.8333, 0.3787], ["Si", 0.0, 0.0, 0.3787], ["Si", 0.1667, 0.3333, 0.3787], ["Si", 0.3333, 0.6667, 0.3787], ["Si", 0.3333, 0.1667, 0.3787], ["Si", 0.5, 0.5, 0.3787], ["Si", 0.6667, 0.8333, 0.3787], ["Si", 0.5, 1.0, 0.3787], ["Si", 0.6667, 0.3333, 0.3787], ["Si", 0.8333, 0.6667, 0.3787], ["Si", 0.8333, 0.1667, 0.3787], ["C", 0.1667, 0.6667, 0.3649], ["C", 0.3333, 0.0, 0.3649], ["C", 0.1667, 0.1667, 0.3649], ["C", 0.3333, 0.5, 0.3649], ["C", 0.5, 0.8333, 0.3649], ["C", 0.5, 0.3333, 0.3649], ["C", 0.6667, 0.6667, 0.3649], ["C", 0.8333, 0.0, 0.3649], ["C", 0.6667, 0.1667, 0.3649], ["C", 0.8333, 0.5, 0.3649], ["C", 0.0, 0.8333, 0.3649], ["C", 0.0, 0.3333, 0.3649], ["H", 0.1667, 0.6667, 0.3416], ["H", 0.3333, 0.0, 0.3416], ["H", 0.1667, 0.1667, 0.3416], ["H", 0.3333, 0.5, 0.3416], ["H", 0.5, 0.8333, 0.3416], ["H", 0.5, 0.3333, 0.3416], ["H", 0.6667, 0.6667, 0.3416], ["H", 0.8333, 0.0, 0.3416], ["H", 0.6667, 0.1667, 0.3416], ["H", 0.8333, 0.5, 0.3416], ["H", 0.0, 0.8333, 0.3416], ["H", 0.0, 0.3333, 0.3416], ["Si", 0.0003, 0.5025, 0.9993], ["Si", 0.1686, 0.8409, 0.9987], ["Si", 0.997, 0.9965, 0.9974], ["Si", 0.1638, 0.3426, 0.9969], ["Si", 0.335, 0.6708, 0.0007], ["Si", 0.3502, 0.1693, 0.9978], ["Si", 0.4935, 0.4932, 0.0017], ["Si", 0.6642, 0.8292, 0.002], ["Si", 0.4999, 0.002, 0.0073], ["Si", 0.6708, 0.3438, 0.0008], ["Si", 0.833, 0.6701, 0.9996], ["Si", 0.8325, 0.1651, 0.9994], ["C", 0.1678, 0.6714, 0.0124], ["C", 0.333, 0.0009, 0.0149], ["C", 0.1715, 0.1702, 0.0077], ["C", 0.3307, 0.502, 0.0139], ["C", 0.5008, 0.8355, 0.0153], ["C", 0.5022, 0.3337, 0.0153], ["C", 0.6637, 0.6625, 0.0143], ["C", 0.8332, 0.9995, 0.0132], ["C", 0.6684, 0.1713, 0.0131], ["C", 0.8373, 0.5059, 0.0136], ["C", 0.001, 0.8357, 0.0134], ["C", 0.9969, 0.3328, 0.0134], ["Si", 0.1663, 0.6674, 0.0543], ["Si", 0.3325, 1.0, 0.0559], ["Si", 0.1679, 0.1677, 0.053], ["Si", 0.3319, 0.4998, 0.0549], ["Si", 0.4998, 0.8334, 0.0563], ["Si", 0.5001, 0.3332, 0.0555], ["Si", 0.6664, 0.6653, 0.0552], ["Si", 0.8342, 1.0, 0.0546], ["Si", 0.6673, 0.1678, 0.0555], ["Si", 0.8342, 0.5016, 0.0548], ["Si", 0.0, 0.8334, 0.0545], ["Si", 0.9997, 0.333, 0.0545], ["C", 0.1667, 0.5, 0.0687], ["C", 0.3333, 0.8333, 0.0687], ["C", 0.1667, 1.0, 0.0687], ["C", 0.3333, 0.3333, 0.0687], ["C", 0.5, 0.6667, 0.0687], ["C", 0.5, 0.1667, 0.0687], ["C", 0.6667, 0.5, 0.0687], ["C", 0.8333, 0.8333, 0.0687], ["C", 0.6667, 1.0, 0.0687], ["C", 0.8333, 0.3333, 0.0687], ["C", 0.0, 0.6667, 0.0687], ["C", 0.0, 0.1667, 0.0687], ["Si", 0.1667, 0.5, 0.11], ["Si", 0.3333, 0.8333, 0.11], ["Si", 0.1667, 1.0, 0.11], ["Si", 0.3333, 0.3333, 0.11], ["Si", 0.5, 0.6667, 0.11], ["Si", 0.5, 0.1667, 0.11], ["Si", 0.6667, 0.5, 0.11], ["Si", 0.8333, 0.8333, 0.11], ["Si", 0.6667, 1.0, 0.11], ["Si", 0.8333, 0.3333, 0.11], ["Si", 0.0, 0.6667, 0.11], ["Si", 0.0, 0.1667, 0.11], ["C", 0.1667, 0.6667, 0.1238], ["C", 0.3333, 0.0, 0.1238], ["C", 0.1667, 0.1667, 0.1238], ["C", 0.3333, 0.5, 0.1238], ["C", 0.5, 0.8333, 0.1238], ["C", 0.5, 0.3333, 0.1238], ["C", 0.6667, 0.6667, 0.1238], ["C", 0.8333, 0.0, 0.1238], ["C", 0.6667, 0.1667, 0.1238], ["C", 0.8333, 0.5, 0.1238], ["C", 0.0, 0.8333, 0.1238], ["C", 0.0, 0.3333, 0.1238], ["Si", 0.1667, 0.6667, 0.1651], ["Si", 0.3333, 0.0, 0.1651], ["Si", 0.1667, 0.1667, 0.1651], ["Si", 0.3333, 0.5, 0.1651], ["Si", 0.5, 0.8333, 0.1651], ["Si", 0.5, 0.3333, 0.1651], ["Si", 0.6667, 0.6667, 0.1651], ["Si", 0.8333, 0.0, 0.1651], ["Si", 0.6667, 0.1667, 0.1651], ["Si", 0.8333, 0.5, 0.1651], ["Si", 0.0, 0.8333, 0.1651], ["Si", 0.0, 0.3333, 0.1651], ["C", 1.0, 0.5, 0.1787], ["C", 0.1667, 0.8333, 0.1787], ["C", 0.0, 0.0, 0.1787], ["C", 0.1667, 0.3333, 0.1787], ["C", 0.3333, 0.6667, 0.1787], ["C", 0.3333, 0.1667, 0.1787], ["C", 0.5, 0.5, 0.1787], ["C", 0.6667, 0.8333, 0.1787], ["C", 0.5, 1.0, 0.1787], ["C", 0.6667, 0.3333, 0.1787], ["C", 0.8333, 0.6667, 0.1787], ["C", 0.8333, 0.1667, 0.1787], ["Si", 1.0, 0.5, 0.2201], ["Si", 0.1667, 0.8333, 0.2201], ["Si", 0.0, 0.0, 0.2201], ["Si", 0.1667, 0.3333, 0.2201], ["Si", 0.3333, 0.6667, 0.2201], ["Si", 0.3333, 0.1667, 0.2201], ["Si", 0.5, 0.5, 0.2201], ["Si", 0.6667, 0.8333, 0.2201], ["Si", 0.5, 1.0, 0.2201], ["Si", 0.6667, 0.3333, 0.2201], ["Si", 0.8333, 0.6667, 0.2201], ["Si", 0.8333, 0.1667, 0.2201], ["C", 0.1667, 0.6667, 0.2338], ["C", 0.3333, 0.0, 0.2338], ["C", 0.1667, 0.1667, 0.2338], ["C", 0.3333, 0.5, 0.2338], ["C", 0.5, 0.8333, 0.2338], ["C", 0.5, 0.3333, 0.2338], ["C", 0.6667, 0.6667, 0.2338], ["C", 0.8333, 0.0, 0.2338], ["C", 0.6667, 0.1667, 0.2338], ["C", 0.8333, 0.5, 0.2338], ["C", 0.0, 0.8333, 0.2338], ["C", 0.0, 0.3333, 0.2338], ["H", 0.1667, 0.6667, 0.2572], ["H", 0.3333, 0.0, 0.2572], ["H", 0.1667, 0.1667, 0.2572], ["H", 0.3333, 0.5, 0.2572], ["H", 0.5, 0.8333, 0.2572], ["H", 0.5, 0.3333, 0.2572], ["H", 0.6667, 0.6667, 0.2572], ["H", 0.8333, 0.0, 0.2572], ["H", 0.6667, 0.1667, 0.2572], ["H", 0.8333, 0.5, 0.2572], ["H", 0.0, 0.8333, 0.2572], ["H", 0.0, 0.3333, 0.2572], ["Si", 0.3342, 0.3506, 0.6476], ["N", 0.0103, 0.6803, 0.8109], ["O", 0.2975, 0.8646, 0.9151], ["O", 0.4228, 0.7377, 0.7345], ["Si", 0.8043, 0.7827, 0.6469], ["O", 0.1347, 0.7474, 0.8675], ["O", 0.0821, 0.3808, 0.7828], ["O", 0.8217, 0.1536, 0.9641], ["O", 0.4931, 0.5422, 0.8646], ["O", 0.5298, 0.615, 0.7671], ["O", 0.4193, 0.434, 0.8138], ["Si", 0.3556, 0.7353, 0.6694], ["N", 0.5243, 0.7262, 0.8197], ["N", 0.4951, 0.3299, 0.9171], ["Si", 0.6929, 0.8886, 0.9035], ["O", 0.633, 0.1675, 0.9293], ["Al", 0.246, 0.7178, 0.8917], ["O", 0.1945, 0.3502, 0.6326], ["Si", 0.934, 0.1604, 0.6659], ["O", 0.5466, 0.8604, 0.9215], ["O", 0.2689, 0.5811, 0.6832], ["O", 0.6139, 0.0205, 0.8305], ["O", 0.024, 0.4801, 0.8597], ["Al", 0.2133, 0.413, 0.696], ["O", 0.7719, 0.0669, 0.6791], ["Si", 0.432, 0.4383, 0.9325], ["O", 0.0, 0.5523, 0.7011], ["O", 0.1636, 0.896, 0.635], ["N", 0.774, 0.9551, 0.7955], ["O", 0.2706, 0.3363, 0.9189], ["Si", 0.5582, 0.7109, 0.7381], ["O", 0.2427, 0.0399, 0.6914], ["Si", 0.5001, 0.6973, 0.8568], ["O", 0.7777, 0.5598, 0.7239], ["O", 0.1891, 0.8848, 0.9646], ["Si", 0.6813, 0.5772, 0.6991], ["O", 0.1783, 0.94, 0.7813], ["O", 0.0465, 0.1077, 0.6724], ["O", 0.8439, 0.5761, 0.8493], ["Si", 0.3921, 0.8454, 0.7544], ["O", 0.7925, 0.3363, 0.676], ["O", 0.5594, 0.6082, 0.7121], ["O", 0.8886, 0.1139, 0.8431], ["Si", 0.4985, 0.7352, 0.9449], ["O", 0.2553, 0.7498, 0.7756], ["O", 0.8121, 0.2625, 0.8041], ["Si", 0.7738, 0.1636, 0.8337], ["O", 0.5254, 0.927, 0.7772], ["O", 0.7908, 0.0601, 0.9071], ["O", 0.3453, 0.7028, 0.6342], ["Si", 0.1072, 0.0407, 0.7777], ["O", 0.968, 0.9668, 0.9623], ["Al", 0.7114, 0.4105, 0.8653], ["O", 0.3578, 0.6904, 0.9653], ["O", 0.8904, 0.1781, 0.6326], ["Si", 0.8957, 0.82, 0.9412], ["O", 0.1795, 0.5735, 0.9174], ["Si", 0.8539, 0.6942, 0.8227], ["Si", 0.9621, 0.4468, 0.673], ["Si", 0.1135, 0.7646, 0.7806], ["O", 0.4579, 0.4487, 0.9676], ["O", 0.605, 0.4222, 0.6816], ["O", 0.1988, 0.1991, 0.7625], ["O", 0.5693, 0.0083, 0.6337], ["Si", 0.0794, 0.4495, 0.9394], ["O", 0.2336, 0.0701, 0.915], ["Si", 0.4355, 0.389, 0.8472], ["O", 0.677, 0.8067, 0.6332], ["O", 0.7056, 0.8684, 0.7387], ["O", 0.8093, 0.4494, 0.8974], ["O", 0.6238, 0.3008, 0.634], ["Si", 0.5566, 0.255, 0.9423], ["O", 0.024, 0.3316, 0.6794], ["Si", 0.9089, 0.3056, 0.7742], ["O", 0.6776, 0.3654, 0.9656], ["Si", 0.7917, 0.1749, 0.9299], ["O", 0.3653, 0.7008, 0.8696], ["O", 0.6359, 0.8029, 0.9674], ["O", 0.7018, 0.6039, 0.8051], ["O", 0.8288, 0.6836, 0.9642], ["O", 0.82, 0.6554, 0.6312], ["Si", 0.1105, 0.2858, 0.7575], ["O", 0.0637, 0.0838, 0.8084], ["Al", 0.1506, 0.0254, 0.6594], ["O", 0.291, 0.8361, 0.6796], ["O", 0.4881, 0.6046, 0.9254], ["Si", 0.91, 0.3859, 0.8857], ["N", 0.9175, 0.1707, 0.7538], ["O", 0.3114, 0.1881, 0.636], ["O", 0.1511, 0.3791, 0.9626], ["Si", 0.8332, 0.9861, 0.76], ["N", 0.945, 0.3231, 0.9172], ["Si", 0.6266, 0.29, 0.6698], ["O", 0.8766, 0.4098, 0.7529], ["O", 0.7731, 0.2659, 0.8618], ["Si", 0.9034, 0.9908, 0.8232], ["Si", 0.9207, 0.5515, 0.7326], ["O", 0.4799, 0.4803, 0.6327], ["O", 0.5259, 0.8408, 0.6782], ["Si", 0.3573, 0.9891, 0.6977], ["Si", 0.0251, 0.6272, 0.846], ["O", 0.7777, 0.8161, 0.9192], ["O", 0.648, 0.8264, 0.8716], ["N", 0.8857, 0.8437, 0.8382], ["N", 0.5308, 0.1124, 0.6828], ["O", 0.3758, 0.9557, 0.732], ["Si", 0.5441, 0.5949, 0.8013], ["O", 0.95, 0.9349, 0.6341], ["O", 0.0198, 0.6963, 0.7509], ["O", 0.3203, 0.3499, 0.6814], ["O", 0.0022, 0.5043, 0.964], ["O", 0.1893, 0.396, 0.7319], ["Si", 0.6008, 0.9011, 0.8058], ["Si", 0.1904, 0.91, 0.9282], ["O", 0.0181, 0.8148, 0.9218], ["O", 0.5545, 0.3395, 0.8476], ["O", 0.9619, 0.9455, 0.7581], ["O", 0.3051, 0.257, 0.8668], ["Si", 0.6054, 0.0099, 0.6688], ["Si", 0.3155, 0.2294, 0.9013], ["O", 0.4163, 0.1599, 0.9652], ["O", 0.7843, 0.729, 0.6801], ["O", 0.0008, 0.503, 0.6389]]}, "definitions": "The barrier for holes is the channel's valence edge less the insulator's, and that for electrons is the insulator's conduction edge less the channel's. By our own rule, the glass's valence edge passes over one filled level for every 20 anions, which in oxides usually puts it 0.2 to 0.7 eV under the highest, and with nitrogen can put it further. Its conduction edge passes over up to as many empty levels that are spread over fewer than ten atoms.", "run_times": ["r²SCAN and HSE06 on the channel's crystal (8 atoms): 8 s on 16 vCPUs (Intel Xeon).", "melt, quench and vibrations of the glass with PET-MAD, 6 runs (117 atoms): 2,857 to 3,039 s each on 4 vCPUs (AMD EPYC).", "r²SCAN relaxation of the glass in the DFT code, 6 runs (117 atoms): 100 to 266 s each on 16 vCPUs (AMD EPYC, Intel Xeon).", "levels of the glass in the DFT code, once with HSE06 and twice with dielectric-dependent PBE0, 6 runs (117 atoms): 205 to 927 s each on 16 vCPUs (AMD EPYC, Intel Xeon).", "melt and quench of the insulator on the channel with PET-MAD, 10 runs (291 atoms): 1,005 to 1,940 s each on 16 vCPUs (AMD EPYC, Intel Xeon).", "r²SCAN relaxation of the stack in the DFT code, 10 runs (387 atoms): 140 to 249 s each on 16 vCPUs (AMD EPYC, Intel Xeon)."]}